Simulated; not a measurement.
{"formula": "Rb3PmAc2Se6", "space_group": "C2/m", "property": "effective masses", "method": {"name": "r²SCAN+rVV10 without spin–orbit coupling or phonons, as the bare bands' conductivity masses, averaged over each edge's carriers at 300 K", "program": "Our DFT code and BoltzTraP2 26.3.1", "known_error": "We have no test with 4f electrons in the core, and in our tests against HSE06 with spin–orbit coupling, r²SCAN's mean masses were 8% off for the electrons of 12 semiconductors and 13% off for the holes of nine, which were mostly too light."}, "notes": ["A carrier's mass is the harmonic mean over directions.", "The distance to the next band is the least at one k-point, among the states within 0.1 eV of the edge.", "Spin–orbit coupling on its heavy atoms can change the masses markedly.", "Real 4f levels, which are left out, can lie within the gap, and then take the place of a band edge.", "Coordinates of k are in the reciprocal axes of the conventional cell.", "The remaining notes are on the crystal's structure and ground state.", "Pm is calculated as trivalent, with its 4f electrons held in the core, so their moment and levels are left out. Its PAW file is pslibrary's, regenerated with an added f projector that was set by agreement with VASP.", "The gap in r²SCAN+rVV10 is usually too narrow, but the 4f levels that are left out, above all Pr's and Tb's, can really lie inside a wide gap, and make the real one narrower still."], "values": {"electron_mass_mₑ": 0.56, "electron_masses_by_direction_mₑ": {"along b": 0.5, "at 5° from the normal to the bc plane": 0.54, "at 5° from c": 0.67}, "electron_density_of_states_mass_mₑ": 1.2, "effective_density_of_conduction_states_at_300_K_per_cm3": 3.3e+19, "conduction_bottom_at": "zone-boundary point k = (0, 1, 0)", "distance_to_the_next_conduction_band_eV": 0.31, "hole_mass_mₑ": 1.2, "hole_masses_by_direction_mₑ": {"along b": 0.87, "along a": 0.87, "normal to the ab plane": 3.2}, "hole_density_of_states_mass_mₑ": 2.0, "effective_density_of_valence_states_at_300_K_per_cm3": 7.3e+19, "valence_top_at": "Γ", "distance_to_the_next_valence_band_eV": 0.0}, "structure": {"cell": {"a": 7.775, "b": 13.467, "c": 8.324, "beta": 108.17}, "sites": [["Rb", "2a", 0, 0, 0], ["Rb", "4g", 0, 0.3318, 0], ["Pm", "2d", 0, 0.5, 0.5], ["Ac", "4h", 0, 0.1665, 0.5], ["Se", "4i", 0.2491, 0, 0.708], ["Se", "8j", 0.2295, 0.3398, 0.7078]], "relaxed_in": "r²SCAN+rVV10", "starting_structure": "a calculated one from the Alexandria database"}, "ground_state": {"method": "r²SCAN+rVV10", "program": "our DFT code", "energy_above_hull_meV_per_atom": 6, "magnetic_order_without_4f_moments": "none"}, "notes_on_the_results": {"notes": ["Two bands meet at the valence top, to within 5 meV."]}, "run_times": {"this_property": ["Our DFT code, r²SCAN+rVV10 single point with band energies, 6 runs (12 atoms, 3×3×3 k-mesh): from 25 s (bands at 46 k-points) to 81 s (bands at 286 k-points) on 16 vCPUs, summing to 5.4 min.", "BoltzTraP2, band interpolation and Boltzmann transport (12 atoms, 9 bands, 611 irreducible k-points): 31 s on 4 vCPUs (AMD EPYC).", "Together these used 89 vCPU-minutes."]}}